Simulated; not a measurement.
{"formula": "Cu2Ga2Te3S", "space_group": "C2", "property": "point defect", "of": {"defect": "Ga on Cu's site"}, "method": {"name": "r²SCAN+rVV10 supercell at one k-point, searched from several starting structures in PBEsol, corrected for its size, and set against HSE06's band edges", "program": "VASP 6.6.1, with our DFT code for the band edges and the permittivity, and pydefect 0.10.1 for the correction", "known_error": "This sort of defect wasn't checked systematically, but donors' levels deeper than 0.1 eV were 0.4 eV from measured ones on average, and anion vacancies' 0.6 eV; formation energies were 0.5 eV off for Schottky and Frenkel pairs, nearly all in halides, and a like calculation of neutral oxygen vacancies was 0.8 eV off."}, "notes": ["Charges from +2 to 0 were calculated, in a supercell of 48 atoms whose images lie 10.9 Å apart. There, at one mean-value k-point, away from Γ, VASP relaxed twelve defect structures with PBEsol, and then, with r²SCAN+rVV10, the best at each charge that the defect held. A relaxation stops, often at its first step in the second functional, once it is predicted to gain under 4 meV more in the first or 8 meV in the second, and that gain is counted. One that runs out of steps may have up to 50 meV left. The size correction (after Kumagai and Oba) uses a static permittivity of 12.4 to 13.4 by axis.", "Only the nearest neighbours are listed, so longer bonds may be left out.", "The remaining notes are on the crystal's structure and ground state.", "r²SCAN+rVV10 puts Cu's and Ag's filled d levels too high, so such a compound's gap is typically 0.6 to 1.1 eV too narrow, and can close."], "caution": "Some of these results are doubtful; see the notes after them.", "values": {"host_band_gap_eV": 1.48, "stable_charges": [2, 0], "further_charges_may_be_stable": true, "transition_levels": [{"charges": "+2/0", "above_valence_band_eV": 0.84, "below_conduction_band_eV": 0.64}], "formation_energy_with_fermi_level_at_valence_band_top_eV": {"+2": 0.04, "+1": 0.93, "0": 1.73}, "formation_energy_with_fermi_level_in_mid_gap_eV": 1.52, "growth_for_these_energies": {"favours_the_defect": "most", "chemical_potentials_from_elements_at_0_K_eV": {"Ga": -0.4, "Cu": -0.02}, "in_equilibrium_with": ["the phases into which the crystal would decompose, in its place", "solid CuGaTe₂ from the Materials Project", "solid GaTe from the Materials Project"]}, "opposite_growth": {"chemical_potentials_from_elements_at_0_K_eV": {"Ga": -1.02, "Cu": -0.06}, "in_equilibrium_with": ["the phases into which the crystal would decompose, in its place", "solid CuGaTe₂ from the Materials Project", "solid Cu₂GaTe₃ from Alexandria"], "adds_to_formation_energy_eV": 0.58}, "capture_of_a_carrier": {"charge_before": 0, "captures": "hole", "zero_phonon_line_eV": 0.8, "relaxation_energy_eV": 0.45, "mean_phonon_energy_meV": null, "huang_rhys_factor": null, "classical_barrier_to_nonradiative_capture_eV": null, "emission_peak_if_radiative_eV": null, "emission_width_at_300_K_eV": null}}, "structure": {"cell": {"a": 12.885, "b": 5.837, "c": 5.816, "beta": 116.17}, "sites": [["Cu", "4c", 0.113, 0, 0.8357], ["Ga", "4c", 0.1194, 0.4545, 0.3866], ["Te", "2a", 0, 0.7312, 0], ["Te", "4c", 0.2495, 0.7221, 0.7656], ["S", "2b", 0, 0.2252, 0.5]], "relaxed_in": "r²SCAN+rVV10", "starting_structure": "a calculated one, made by putting other elements into a structure from the Materials Project or the Crystallography Open Database and relaxing it with the learned potential PET-OMat"}, "ground_state": {"method": "r²SCAN+rVV10", "program": "our DFT code", "energy_above_hull_meV_per_atom": 29, "magnetic_order": "none"}, "notes_on_the_results": {"notes": ["Aligned by the mean electrostatic potential, HSE06's valence-band top lies 0.46 eV below r²SCAN+rVV10's, and its conduction-band bottom 0.20 eV above r²SCAN+rVV10's, whose gap is 0.81 eV with the supercell's settings. These values leave out spin–orbit coupling, which narrows the ground state's gap by 0.09 eV. Unless it is said below, a deep level stays put while those edges move, so its depth changes by that edge's shift.", "The level (+2/0) takes more than one electron at once, but there the charge +1 lies 0.05 eV higher, so near that a negative U isn't shown.", "At a charge of +2, it has 1 S at 2.37 Å and 3 Te at 2.60 to 2.63 Å, where Cu had 1 S at 2.27 Å and 3 Te at 2.55 to 2.59 Å. At a charge of 0, it has 1 S at 2.67 Å, 2 Ga at 2.68 to 3.12 Å, 5 Te at 2.71 to 3.49 Å and 1 Cu at 3.03 Å, where Cu had 1 S at 2.27 Å and 3 Te at 2.55 to 2.59 Å (of which 1 Te is now 4.19 Å away), and lies 1.8 Å off the site.", "These energies put the crystal 29 meV per atom above its competing phases of other formulas, which is within the functional's error, so it is taken as level with them, which narrows the chemical potentials' range or fixes them.", "At a charge of 0 the defect can capture a hole from the valence-band top, which frees 0.80 eV. The atoms then rearrange, by 16.7 amu^½ Å in mass-weighted distance, and give 0.45 eV to phonons, so the emission peaks at 0.35 eV. An atom moves by 1.5 Å or more, so that distance is too long if a like site lies nearer. By the forces that set off that motion, the phonons' mean energy is 7 meV, and so the Huang–Rhys factor is 63. That makes the band 0.13 eV wide at half its height in the cold, and 0.36 eV at 300 K. The two states' parabolas cross 0.07 eV up, which is the classical barrier to capture without light. Any error in HSE06's gap passes into these energies. This capture is at the level (+1/0), 0.80 eV above the valence-band top and 0.68 eV below the conduction-band bottom. That isn't among the levels above, since the state at a charge of +1 misses being stable by 0.05 eV where it comes nearest. In that state, with one unpaired electron and 46% of the atoms' spin on one Ga and one S, it has 1 S at 2.49 Å and 3 Te at 2.72 to 2.75 Å, where Cu had 1 S at 2.27 Å and 3 Te at 2.55 to 2.59 Å. One pair of parabolas doesn't describe so long a move, so the phonons' energy, the Huang–Rhys factor and the barrier can't be trusted. By these energies so much of what the capture frees goes to phonons that it would hardly give light, so its peak and width are only for information. In our tests in GaN, this method's emission peaks were 0.15 to 0.9 eV too low.", "No run was made at a negative charge, since the search stops where PBEsol shows no level of the defect's own for more electrons, so such a state isn't ruled out."]}, "run_times": {"this_property": ["Our DFT code, r²SCAN single point, 2 runs (8 atoms): 10 s (48 k-points) and 20 s (200 k-points) on 4 vCPUs (AMD EPYC).", "Our DFT code, r²SCAN single point with band energies, 2 runs (8 atoms): 8 s (5×5×5 k-mesh, bands at 4 k-points) and 17 s (135 k-points, bands at 179 k-points) on 16 vCPUs.", "Our DFT code, r²SCAN single point with band energies (8 atoms, 135 k-points, bands at 5 k-points): 18 s on 4 vCPUs (AMD EPYC).", "Our DFT code, HSE06 single point with band energies (8 atoms, 75 k-points, bands at 2 k-points): 91 s on 16 vCPUs (AMD EPYC).", "Our DFT code, r²SCAN DFPT Γ-point phonons, permittivity and Born charges with their ground state (8 atoms, 135 k-points, 320-point k-mesh for the density and further k-points of its own for the field's response): 5.6 min on 4 vCPUs (AMD EPYC 9R45).", "pydefect, finite-size charge corrections, 11 runs: 2 s each on 4 vCPUs, summing to 22 s.", "Its runs, timed or not, include those on the perfect crystal, and any on an element, but not those behind its hull of competing phases."]}}